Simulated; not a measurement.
{"formula": "VO2", "space_group": "Pbca", "property": "band gap", "method": {"name": "HSE06, without phonons or spin–orbit coupling", "program": "dft", "known_error": "In our tests on seven magnetic oxides of Ti or V, HSE06's gap was 0.9 to 2.2 eV wider than the measured one."}, "notes": ["HSE06 can hold up moments and open a false gap in a compound that is really a metal, as many with one d electron or a mixed valence are.", "The remaining notes are on the crystal's structure and ground state.", "A real form can lie above another if it is made at high pressure or temperature. DFT can also misrank two forms, as r²SCAN puts rutile above anatase, and hcp Co above bcc.", "r²SCAN+U can choose the wrong magnetic order, or give one to a crystal that really has none.", "A U can give moments to a compound with one d electron that really has none, as it does the metal SrVO₃, and VO₂, whose ions really pair."], "values": {"band_gap_eV": 1.86, "gap_type": "direct", "valence_top_at": "Γ", "conduction_bottom_at": "Γ", "least_direct_gap_eV": 1.86, "sizes_of_the_largest_moments_within_atomic_spheres_μB": {"V": 0.79}}, "measured": ["Measured on VO2 (phase not stated): band gap 0.6 eV (insulating phase).", "Measured on VO2 (monoclinic): band gap 0.7 eV (semiconducting phase below 68 C).", "Measured on VO2 (P21/c): band gap 0.6 eV."], "structure": {"cell": {"a": 5.109, "b": 9.061, "c": 5.32}, "sites": [["V", "8c", 0.1469, 0.129, 0.0916], ["O", "8c", 0.0299, 0.7267, 0.1196], ["O", "8c", 0.1925, 0.5071, 0.3641]], "relaxed_in": "r²SCAN+U (U = 1 eV on V)", "starting_structure": "a calculated one from the Materials Project"}, "ground_state": {"method": "r²SCAN+U", "program": "dft", "energy_above_hull_meV_per_atom": 6, "band_gap_eV": 0.36, "magnetic_order": "ferromagnetic"}, "notes_on_the_results": {"notes": ["Both edges belong to the majority spin.", "The remaining notes are on the crystal's structure and ground state.", "The crystal lies 6 meV per atom above another structure of this formula, one from our own calculations in space group P2_1/c.", "The gap depends on the magnetic order: on the k-points of the final runs in r²SCAN+U, an order with opposed spins at +15.6 meV per V has a gap about 0.6 eV wider than the given order's."]}, "run_times": {"this_property": ["HSE06 single point (24 atoms, 32 k-points, spin-polarised): 56 s on 16 vCPUs (AMD EPYC)."]}}